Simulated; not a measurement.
{"material": "amorphous SiO₂/largely crystalline HfO₂ with an oxide layer of Sc, at 3.6×10¹⁴ cations/cm²", "family": "thinner and thicker dipole layers between amorphous silica and largely crystalline hafnia", "design": {"dopant": "Sc", "codopant": null, "share": 50, "cations": 4}, "added_cations_1e14_per_cm2": {"Sc": 3.63}, "method": "Learned potentials made this structure. NEP89 quenched the two films, and PET-MAD relaxed them, and then, with every mass set to 25 u, melted the middle of the stack at 5000 K, held it at 3200 K for 4.5 ps, cooled it to 1400 K in 9 ps and then to 100 K, and relaxed it. r²SCAN at 500 eV (PAW, Γ point, dipole correction) then relaxed it for up to 12 steps, towards 0.12 eV/Å. Atoms tagged 0 stayed where the potentials put them, and those tagged 2 moved as one body. The undoped stacks' and crystalline oxides' values were calculated beforehand in the DFT code, with the same PAW files. A threshold shift is the vacuum step of a blank, which is the same stack with a layer of HfO₂, less this stack's. The blank's layer has as many cations as this one. What HSE06 adds to the blank is taken from a blank with eight. No cell was tested for whether bonds still join the silica to the hafnia.", "check_against_measurements": "At this dose the method failed its check. With La, Al and Y, mean shifts from the blank were 0.165 V off, where predicting no shift gives 0.166, though the three came out in the measured order. From the stack with no layer, which wasn't the check's zero, they were 0.05 V off. The measured values were interpolated or scaled from other doses, and the other elements and quantities are unchecked at this one. Measured with Sc alone, in other stacks: −0.05 V for a whole film of its oxide, with fixed charge taken out (Adachi et al., ECS Transactions 11(4), 157, 2007).", "limits": "There is no silicon channel, gate metal or fixed charge, and the layer was put at the interface by hand. The potentials have no explicit long-range electrostatics. PET-MAD's energies favour large dipoles more than r²SCAN's do, so it probably exaggerates differences between layers. The slab's free faces can set its gap. The melt's height is fixed by an assumed volume for each oxide, which the added thickness mostly repeats.", "note": "This is one small glass. Its step scatters from glass to glass by 0.6 to 1.2 V, depending on the layer, so only the mean of many is a prediction. A state's shares are as the DFT code divides it among the atoms, and another division would give other shares.", "zero_of_the_shifts": "The blank only adds HfO₂ to HfO₂, which should shift nothing, yet its vacuum step lies 0.21 ± 0.05 V from that of the stack with no layer, for an unknown cause. So the zero of these shifts is unsure by about that much, and those from the blank were mostly more negative than the measured ones. This layer's mean shift is negative from the blank and positive from the stack with no layer, so the calculation doesn't show which way it moves a threshold.", "threshold_shift_of_all_cells_V": {"mean": -0.007, "standard_error": 0.067, "cells": 128, "mean_from_the_stack_with_no_layer": 0.206}, "r2SCAN": {"vacuum_step_hafnia_less_silica_eV": -2.957, "slab_gap_eV": 3.525, "highest_filled_state_shares": {"O": 0.95, "Si": 0.03, "Hf": 0.0, "Sc": 0.02}, "lowest_empty_state_shares": {"O": 0.4, "Si": 0.0, "Hf": 0.6, "Sc": 0.0}, "threshold_shift_V": 1.838, "largest_force_left_eV_per_angstrom": 0.093, "dopants": {"Sc": {"effective_coordination_number": 4.57, "oxygen_bond_angstrom": 2.04, "share_of_its_oxygens_on_Si": 0.56, "share_of_its_oxygens_on_Hf": 0.5}}, "Si_O_Si_bridges": 42, "oxygens_on_one_Si": 12, "O_O_bonds": 0}, "HSE06_on_that_structure": {"vacuum_step_hafnia_less_silica_eV": -3.156, "slab_gap_eV": 4.538}, "structure_from_the_learned_potentials": {"cell_angstrom": [10.5, 10.5, 28.0], "elements": "O O O O Si O O Si O O O Si O O Si O O Si O O O O O O O O O O Si O Si O Si O O Si O Si O O O O Si O Si O O Si O O Si Si Si O O Si O O O O O Si Si O Si Si O Si Si Si O O O O O O O O O O O Hf Hf O Hf Hf O O O O O O O O O O O O O Hf O Hf O Hf O O O Hf O O O O Hf O O O O O Hf O Hf O Hf Hf Hf Hf Hf Hf Hf Hf O O O Hf Hf O O Hf O O O Hf O Hf O O O Sc Sc Sc O Sc O O", "tags": "1011110101001111001100110100100110001000100101010101011100000001010010011121111122212121112221212222221212111222111122121121111121221222222211121111111111", "positions_angstrom": [[1.16, 2.016, 10.024], [8.316, 8.392, 5.641], [6.614, 2.978, 11.535], [4.369, 1.975, 10.07], [0.353, 2.875, 11.161], [9.834, 7.043, 18.889], [6.318, 6.711, 5.462], [5.424, 1.948, 11.375], [1.421, 1.264, 5.716], [7.946, 10.144, 12.589], [6.534, 1.057, 6.141], [5.37, 5.598, 6.154], [3.72, 9.816, 10.22], [4.292, 5.291, 9.923], [8.573, 8.984, 11.697], [9.722, 2.11, 12.024], [9.181, 1.003, 5.782], [1.27, 0.757, 9.013], [6.14, 10.093, 14.628], [0.341, 5.414, 14.089], [0.269, 9.429, 5.917], [5.67, 9.144, 5.949], [7.984, 7.597, 12.275], [3.193, 7.51, 9.089], [2.613, 5.385, 7.757], [6.357, 5.668, 11.531], [7.86, 4.992, 8.318], [8.038, 2.604, 7.499], [4.764, 5.905, 11.377], [3.978, 0.631, 5.917], [2.709, 4.539, 6.373], [8.772, 6.122, 10.274], [3.409, 8.271, 10.509], [3.137, 3.019, 6.67], [5.168, 0.045, 8.214], [8.206, 8.943, 8.541], [1.04, 9.93, 9.876], [0.126, 0.5, 6.3], [1.202, 4.577, 5.78], [2.591, 0.856, 8.086], [1.489, 3.364, 12.294], [9.595, 8.329, 7.962], [6.825, 8.054, 6.223], [4.618, 7.528, 11.273], [2.78, 1.459, 6.585], [5.972, 0.451, 10.858], [8.992, 4.563, 5.979], [7.888, 6.139, 11.633], [10.44, 6.802, 5.988], [8.536, 6.564, 15.006], [10.389, 5.257, 6.461], [1.11, 9.531, 11.464], [3.793, 6.082, 8.598], [10.165, 8.986, 11.893], [9.908, 3.901, 10.235], [7.585, 0.101, 14.091], [3.939, 5.173, 5.485], [8.042, 10.459, 7.975], [7.034, 8.044, 7.852], [0.086, 0.824, 7.912], [4.993, 6.322, 7.554], [9.786, 8.22, 6.347], [7.77, 4.099, 6.968], [8.171, 9.042, 10.128], [9.235, 4.966, 9.188], [4.784, 0.406, 9.722], [6.305, 4.276, 6.31], [5.329, 0.082, 6.591], [9.254, 5.329, 14.257], [7.97, 1.132, 6.864], [10.423, 5.112, 8.096], [2.106, 8.233, 11.47], [2.31, 9.022, 17.298], [4.482, 1.874, 12.74], [5.782, 7.002, 22.484], [1.804, 6.724, 18.168], [4.629, 3.374, 18.866], [9.593, 5.236, 17.017], [1.761, 3.806, 17.978], [4.938, 1.872, 16.651], [8.544, 1.751, 20.721], [1.824, 8.748, 22.11], [4.411, 10.499, 21.011], [2.841, 3.508, 15.0], [9.658, 3.501, 21.011], [5.746, 5.226, 18.444], [5.823, 5.246, 20.528], [7.096, 3.76, 18.043], [2.763, 6.477, 15.212], [7.058, 6.709, 18.082], [8.224, 6.997, 22.536], [2.972, 10.499, 22.535], [3.295, 5.249, 20.722], [4.767, 8.645, 16.773], [0.531, 7.001, 22.482], [8.724, 3.88, 14.882], [5.782, 3.498, 22.486], [0.574, 8.747, 20.525], [2.972, 3.498, 22.538], [1.824, 5.248, 22.11], [8.223, 10.498, 22.534], [7.076, 8.748, 22.111], [7.552, 1.647, 16.85], [1.824, 1.746, 22.11], [10.28, 0.003, 18.763], [0.572, 5.249, 20.524], [10.092, 1.805, 16.831], [0.748, 8.586, 18.403], [4.617, 7.049, 18.879], [3.295, 1.75, 20.722], [8.546, 8.748, 20.721], [8.544, 5.25, 20.72], [3.436, 3.275, 16.95], [4.343, 5.184, 16.988], [4.755, 0.021, 18.727], [1.652, 0.221, 12.387], [8.223, 3.5, 22.538], [5.822, 1.741, 20.528], [6.045, 8.774, 18.329], [0.572, 1.74, 20.526], [2.31, 5.081, 13.862], [10.024, 8.673, 16.875], [7.075, 1.747, 22.112], [8.651, 7.163, 16.88], [8.751, 10.466, 17.068], [0.456, 5.256, 18.453], [6.121, 1.696, 18.351], [8.721, 3.315, 16.84], [4.409, 3.5, 21.014], [3.404, 7.151, 16.94], [2.972, 6.998, 22.536], [5.823, 8.746, 20.528], [7.301, 0.006, 18.684], [9.661, 10.5, 21.009], [7.075, 5.248, 22.112], [3.295, 8.749, 20.721], [0.532, 3.501, 22.48], [4.41, 7.001, 21.011], [5.782, 10.5, 22.484], [0.531, 10.499, 22.482], [7.497, 8.833, 16.9], [0.762, 1.894, 18.415], [3.321, 0.678, 14.917], [9.661, 6.999, 21.009], [7.202, 1.715, 13.965], [8.567, 5.1, 12.736], [8.812, 10.395, 15.093], [8.152, 2.951, 12.753], [2.499, 1.667, 13.293], [5.235, 1.289, 14.589], [2.492, 1.454, 17.61], [3.614, 10.456, 16.791], [3.811, 5.354, 12.557], [9.857, 3.439, 18.887]]}, "structure_after_r2SCAN": {"cell_angstrom": [10.5, 10.5, 28.0], "elements": "O O O O Si O O Si O O O Si O O Si O O Si O O O O O O O O O O Si O Si O Si O O Si O Si O O O O Si O Si O O Si O O Si Si Si O O Si O O O O O Si Si O Si Si O Si Si Si O O O O O O O O O O O Hf Hf O Hf Hf O O O O O O O O O O O O O Hf O Hf O Hf O O O Hf O O O O Hf O O O O O Hf O Hf O Hf Hf Hf Hf Hf Hf Hf Hf O O O Hf Hf O O Hf O O O Hf O Hf O O O Sc Sc Sc O Sc O O", "tags": "1011110101001111001100110100100110001000100101010101011100000001010010011121111122212121112221212222221212111222111122121121111121221222222211121111111111", "positions_angstrom": [[1.178, 2.022, 10.007], [8.316, 8.392, 5.641], [6.554, 3.017, 11.456], [4.316, 1.977, 9.998], [0.345, 2.863, 11.116], [9.85, 6.83, 18.676], [6.318, 6.711, 5.462], [5.368, 1.986, 11.287], [1.421, 1.264, 5.716], [7.954, 10.129, 12.458], [6.534, 1.057, 6.141], [5.37, 5.598, 6.154], [3.722, 9.808, 10.247], [4.29, 5.273, 9.906], [8.584, 8.908, 11.66], [9.763, 2.066, 12.003], [9.181, 1.003, 5.782], [1.27, 0.757, 9.013], [6.142, 9.982, 14.484], [0.324, 5.327, 13.969], [0.269, 9.429, 5.917], [5.67, 9.144, 5.949], [7.996, 7.542, 12.293], [3.21, 7.51, 9.099], [2.613, 5.385, 7.757], [6.372, 5.666, 11.457], [7.86, 4.992, 8.318], [8.038, 2.604, 7.499], [4.78, 5.88, 11.342], [3.978, 0.631, 5.917], [2.709, 4.539, 6.373], [8.812, 6.142, 10.255], [3.421, 8.258, 10.518], [3.137, 3.019, 6.67], [5.168, 0.045, 8.214], [8.206, 8.943, 8.541], [1.037, 9.923, 9.865], [0.126, 0.5, 6.3], [1.202, 4.577, 5.78], [2.591, 0.856, 8.086], [1.495, 3.379, 12.223], [9.595, 8.329, 7.962], [6.825, 8.054, 6.223], [4.609, 7.5, 11.302], [2.78, 1.459, 6.585], [5.946, 0.492, 10.833], [8.992, 4.563, 5.979], [7.895, 6.115, 11.584], [10.44, 6.802, 5.988], [8.469, 6.367, 14.878], [10.389, 5.257, 6.461], [1.095, 9.478, 11.434], [3.793, 6.082, 8.598], [10.168, 8.887, 11.853], [9.866, 3.872, 10.23], [7.581, 0.015, 13.964], [3.939, 5.173, 5.485], [8.042, 10.459, 7.975], [7.034, 8.044, 7.852], [0.086, 0.824, 7.912], [4.993, 6.322, 7.554], [9.786, 8.22, 6.347], [7.77, 4.099, 6.968], [8.139, 8.983, 10.12], [9.235, 4.966, 9.188], [4.756, 0.404, 9.702], [6.305, 4.276, 6.31], [5.329, 0.082, 6.591], [9.248, 5.18, 14.122], [7.97, 1.132, 6.864], [10.423, 5.112, 8.096], [2.11, 8.202, 11.464], [2.334, 8.822, 17.09], [4.431, 1.892, 12.651], [5.806, 6.786, 22.258], [1.817, 6.519, 17.955], [4.637, 3.174, 18.658], [9.624, 5.03, 16.81], [1.774, 3.59, 17.78], [4.963, 1.7, 16.453], [8.569, 1.535, 20.496], [1.849, 8.532, 21.884], [4.435, 10.283, 20.785], [2.783, 3.345, 14.832], [9.682, 3.285, 20.785], [5.754, 5.017, 18.221], [5.847, 5.03, 20.302], [7.109, 3.57, 17.831], [2.738, 6.324, 15.038], [7.066, 6.508, 17.909], [8.248, 6.781, 22.31], [2.996, 10.282, 22.309], [3.32, 5.033, 20.497], [4.794, 8.436, 16.554], [0.555, 6.785, 22.256], [8.758, 3.705, 14.705], [5.806, 3.282, 22.26], [0.598, 8.531, 20.299], [2.996, 3.282, 22.312], [1.848, 5.032, 21.884], [8.247, 10.282, 22.309], [7.101, 8.532, 21.886], [7.583, 1.444, 16.689], [1.849, 1.53, 21.885], [10.29, -0.208, 18.552], [0.597, 5.033, 20.298], [10.125, 1.613, 16.611], [0.771, 8.376, 18.17], [4.627, 6.835, 18.668], [3.319, 1.534, 20.496], [8.571, 8.532, 20.495], [8.568, 5.034, 20.494], [3.439, 3.08, 16.745], [4.354, 4.974, 16.768], [4.763, -0.184, 18.51], [1.592, 0.179, 12.364], [8.247, 3.284, 22.312], [5.847, 1.524, 20.302], [6.055, 8.556, 18.107], [0.596, 1.524, 20.3], [2.282, 4.931, 13.681], [10.046, 8.456, 16.661], [7.099, 1.531, 21.886], [8.663, 6.956, 16.724], [8.764, 10.254, 16.894], [0.485, 5.049, 18.231], [6.135, 1.493, 18.144], [8.747, 3.11, 16.65], [4.434, 3.284, 20.789], [3.418, 6.953, 16.728], [2.996, 6.782, 22.31], [5.847, 8.53, 20.302], [7.302, -0.206, 18.494], [9.685, 10.284, 20.783], [7.099, 5.032, 21.887], [3.319, 8.533, 20.495], [0.556, 3.284, 22.254], [4.434, 6.784, 20.786], [5.806, 10.284, 22.258], [0.555, 10.283, 22.256], [7.521, 8.628, 16.712], [0.785, 1.684, 18.185], [3.326, 0.544, 14.754], [9.685, 6.783, 20.783], [7.195, 1.629, 13.87], [8.557, 4.997, 12.617], [8.82, 10.248, 14.933], [8.124, 2.863, 12.621], [2.463, 1.619, 13.233], [5.226, 1.176, 14.408], [2.52, 1.248, 17.412], [3.64, 10.248, 16.573], [3.864, 5.253, 12.511], [9.865, 3.228, 18.666]]}, "run_times": ["melt and quench of 2 cells with the learned potential PET-MAD, 64 runs (154 atoms): 1,883 to 4,346 s each on 4 vCPUs (AMD EPYC, Intel Xeon).", "r²SCAN relaxation, 128 runs (154 atoms): 101 to 874 s each on 16 vCPUs (AMD EPYC, Intel Xeon).", "HSE06 single point, 4 runs (154 atoms): 328 to 434 s each on 16 vCPUs (AMD EPYC)."]}